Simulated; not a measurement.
{"formula": "Ag2ZnAl", "space_group": "Imm2", "property": "plasma frequency and Fermi velocity", "method": {"name": "r²SCAN", "program": "The DFT code and BoltzTraP2 26.3.1", "known_error": "In our tests on 28 metals, its plasma frequencies missed the measured ones by 13% in the median and were mostly too high, most of all in the magnets Fe and FeSn, at 1.7 and 2.6 times the measured."}, "notes": ["BoltzTraP2 interpolated the bands from 520 irreducible k-points. The sums over the Fermi surface are at 300 K, without spin–orbit coupling. The plasma frequency is Drude's, unscreened. All electrons are taken to have one mean free path λ, which isn't calculated. Correlations that make electrons heavier are left out."], "values": {"plasma_frequency_eV": 7.5, "rms_fermi_velocity_1e5_m_per_s": 13.7, "resistivity_times_mean_free_path_1e-16_ohm_m2": 12.4, "lowest_plasma_frequency_eV": 7.15, "highest_plasma_frequency_eV": 8.08, "resistivity_times_mean_free_path_along_best_axis_1e-16_ohm_m2": 10.9, "resistivity_times_mean_free_path_along_worst_axis_1e-16_ohm_m2": 13.7}, "structure": {"cell": {"a": 3.118, "b": 4.479, "c": 9.053}, "sites": [["Ag", "2a", 0, 0, 0], ["Ag", "2b", 0, 0.5, 0.2362], ["Zn", "2a", 0, 0, 0.4902], ["Al", "2b", 0, 0.5, 0.747]], "relaxed_in": "r²SCAN", "starting_structure": "a calculated one from the Alexandria database"}, "ground_state": {"method": "r²SCAN", "program": "dft", "energy_above_hull_meV_per_atom": 31, "magnetic_order": "none"}, "notes_on_the_results": {"notes": ["The plasma frequency is 8.08 eV along b, 7.25 along c and 7.15 along a, with a root mean square of 7.50. On their own k-mesh, these sums have 0.18 states per eV and atom at the Fermi level.", "The resistivity times λ is 10.9 × 10⁻¹⁶ Ω m² along b, 13.0 along c and 13.7 along a, with a harmonic mean of 12.4."]}, "run_times": {"this_property": ["r²SCAN single point with band energies, 3 runs (4 atoms, 648 k-points): from 17 s (bands at 192 k-points) to 33 s (bands at 320 k-points) on 4 vCPUs (Intel Xeon), summing to 80 s.", "BoltzTraP2, band interpolation and Boltzmann transport, 2 runs (4 atoms, 4 bands): 7 s (192 irreducible k-points) and 8 s (520 irreducible k-points) on 4 vCPUs (AMD EPYC).", "Together these used 6.3 vCPU-minutes."]}}